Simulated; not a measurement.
{"formula": "LaVS3", "space_group": "Pnma", "property": "refractive index and optical absorption", "method": {"name": "r²SCAN by independent particles, moved to HSE06's gap, without excitons, local fields, phonons or spin–orbit coupling", "program": "dft", "known_error": "We have no test on magnets, and in our tests on 54 other crystals with direct gaps over 1.2 eV, it missed the refractive index measured below the gap by 3% on average."}, "notes": ["HSE06 can open a false gap in a magnetic chalcogenide, pnictide or intermetallic compound of V, Cr, Fe, Co or Ni that is really a metal, or make a real gap far too wide: in one of our tests three times the measured one.", "The onsets share the error of HSE06's gap. In our tests on 44 magnetic insulators of 3d metals, HSE06 missed the measured gap, mostly an edge of absorption, by 0.7 eV on average, and was usually too wide.", "Coordinates of k are in the reciprocal axes of the conventional cell.", "The remaining notes are on the crystal's structure and ground state.", "r²SCAN can choose the wrong magnetic order, or give one to a crystal that really has none."], "caution": "Some of these results are doubtful; see the notes after them.", "structure": {"cell": {"a": 7.829, "b": 3.833, "c": 13.278}, "sites": [["La", "4c", 0.0811, 0.25, 0.168], ["V", "4c", 0.361, 0.25, 0.9527], ["S", "4c", 0.2049, 0.25, 0.7912], ["S", "4c", 0.3298, 0.25, 0.5048], ["S", "4c", 0.4755, 0.25, 0.1126]], "relaxed_in": "r²SCAN", "starting_structure": "a calculated one from the Materials Project"}, "values": {"refractive_index_at_long_wavelengths": 3.22, "electronic_permittivity": 10.3, "refractive_index_at_589_nm": 2.62, "refractive_index_at_589_nm_by_polarisation": {"along a": 2.15, "along b": 2.56, "along c": 3.08}, "birefringence_at_long_wavelengths": 0.236, "birefringence_at_589_nm": 0.934, "abbe_number": null, "onset_of_direct_absorption_at_1_per_μm_eV": 1.05, "onset_above_band_gap_eV": 0.05, "onset_of_direct_absorption_at_10_per_μm_eV": 1.54, "direct_absorption_at_589_nm_per_μm": 6.3, "efficiency_of_an_ideal_solar_cell_0.5_μm_thick_by_direct_absorption_percent": 29.7}, "ground_state": {"method": "r²SCAN", "program": "dft", "energy_above_hull_meV_per_atom": 0, "magnetic_order": "ferromagnetic", "kind_of_order_is_decided_in_this_method": false}, "notes_on_the_results": {"notes": ["Every transition is moved up by 0.60 eV, which makes the least direct gap 1.02 eV, as in HSE06. The band gap in HSE06 is 0.99 eV, and without a phonon or the flip of a spin nothing is absorbed between the two.", "The transition across r²SCAN's least direct gap, at a point near k = (0.07, 0, 0.19), is forbidden or nearly so: its Kane energy 2|p|²/m is under 0.01 eV. The first transition at that point whose mean Kane energy is 1 eV or more lies 1.71 eV higher.", "Some polarisation reaches 1 per μm at 1.04 eV, and at 1.12 eV all of them do, a spread of 0.08 eV. By axis, it is first reached at 1.04 eV along a, 1.05 eV along b and 1.12 eV along c.", "Up to 8 eV, the mean ε₂, smoothed, has peaks of 5.8 at 1.7 eV and 9.2 at 5.0 eV.", "Light of 589 nm lies above the direct gap, so the index there is the real part of a complex one, which we haven't tested and which can change fast with the wavelength. The mean index rises by 0.4617 from 656 to 486 nm, for an Abbe number of 3.5, which doesn't count, since the crystal absorbs at or near those wavelengths.", "Sunlight (AM1.5G) offers 48.6 mA/cm² above the band gap of 0.99 eV, of which a film 500 nm thick on a mirror, with no reflection at its front, absorbs 45.9. With only the radiative loss of a perfect absorber with that gap, a film's efficiency would be 29.7%. That is as uncertain as the absorption near the edge.", "The shift exceeds the gap that it corrects, so the strength of the absorption near the edge is uncertain. Where that absorption is strong, the index is uncertain too, even at long wavelengths. In a magnet one shift for all transitions is crude, and those within an ion's own shell, which colour many such crystals, are missing. r²SCAN misplaces the f levels of La, so the transitions from or to them are unreliable.", "The remaining notes are on the crystal's structure and ground state.", "The magnetic order is undecided, since the lowest states are too close to rank with confidence.", "The gap depends on the order: in r²SCAN and on the same k-points, another state, with opposed spins and no net moment, has a gap that is 0.15 eV wider.", "Without a U, the gap in r²SCAN of a compound with moments on an open d shell can be several times too narrow."]}, "run_times": {"this_property": ["HSE06 single point with band energies (20 atoms, 24 k-points, bands at 7 k-points, spin-polarised): 1.9 min on 16 vCPUs (AMD EPYC).", "PBEsol+U single point, 6 runs (20 atoms, 8 k-points, spin-polarised): 15 to 25 s each on 4 vCPUs (AMD EPYC), summing to 1.9 min.", "PBEsol+U search for the lowest filling of the orbitals (20 atoms, 8 k-points, spin-polarised, light settings): 3.8 min on 4 vCPUs (AMD EPYC).", "HSE06 single point with band energies (20 atoms, 24 k-points, bands at 7 k-points, spin-polarised): 18 min on 16 vCPUs (AMD EPYC).", "r²SCAN single point with independent-particle optics, 2 runs (20 atoms, 120 k-points, spin-polarised): 51 s (1 k-point for the optics, 93 empty bands) and 17 min (145 empty bands) on 16 vCPUs (AMD EPYC).", "Together these used 10 vCPU-hours."]}}